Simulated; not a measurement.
{"formula": "CsTlCl2", "space_group": "R-3m", "property": "relaxed structure and formation energy", "method": {"name": "r²SCAN+rVV10", "program": "our DFT code"}, "notes": ["A learned potential took the relaxation's first steps, and DFT finished it. No distortion of lower symmetry was looked for, except any that an order of spins or orbitals brings, so the crystal may be unstable against one.", "The values with spin–orbit coupling rest on a further run, with no atom moved. All the others leave it out. In our tests on six compounds, our DFT code and VASP differed by 0.01 eV per atom on average in the coupling's effect on the formation energy.", "The hull is built from a list of measured and predicted phases of these elements, in the same method. Most of those were relaxed by a learned potential and then loosely by DFT, which in a few left the potential's cell as it was.", "Without spin–orbit coupling, which lowers free atoms of Tl, Pb, Bi and Po, the cohesive energy is too high.", "The formation energy is relative to bcc Cs, hcp Tl and Cl₂ molecules.", "Our list of phases has no other structure of this formula, so none was compared.", "Without spin–orbit coupling, the gap in r²SCAN+rVV10 of a halide of Tl or Pb is typically about 10% too narrow.", "With spin–orbit coupling a gap in r²SCAN+rVV10 is usually too narrow, so it needn't be nearer the real one than the gap without."], "structure": {"cell": {"a": 4.705, "c": 22.835}, "sites": [["Cs", "3a", 0, 0, 0], ["Tl", "3b", 0, 0, 0.5], ["Cl", "6c", 0, 0, 0.2425]], "relaxed_in": "r²SCAN+rVV10", "before_relaxation": {"source": "a calculated one from the Alexandria database", "space_group": "R-3m", "cell": {"a": 4.801, "c": 23.446}, "sites": [["Cs", "3a", 0, 0, 0], ["Tl", "3b", 0, 0, 0.5], ["Cl", "6c", 0, 0, 0.2435]]}}, "values": {"formation_energy_eV_per_atom": -1.73, "energy_above_hull_meV_per_atom": 47, "cohesive_energy_eV_per_atom": 3.17, "band_gap_eV": 3.78, "gap_is_direct": false, "least_direct_gap_eV": 4.03, "density_g_per_cm3": 4.64, "volume_Å3_per_atom": 36.49, "magnetic_order": "none", "formation_energy_with_spin_orbit_eV_per_atom": -1.685, "band_gap_with_spin_orbit_eV": 3.59, "least_direct_gap_with_spin_orbit_eV": 3.84, "dimensions_of_bonding": 3, "is_polar": false, "nearest_neighbours_Å": {"Tl–Cl": 3.22, "Cs–Cl": 3.42}, "neighbours": {"Cs": "6 Cl at 3.42 Å [CsCl₆ octahedron]", "Tl": "6 Cl at 3.22 Å [TlCl₆ octahedron, angles 86 to 94°]", "Cl": "3 Tl at 3.22 Å and 3 Cs at 3.42 Å"}, "lowest_mixture_of_other_formulas": [{"formula": "CsCl", "space_group": "Pm-3m", "share_of_atoms": 0.5, "formation_energy_eV_per_atom": -2.341, "structure_is_from": "the Materials Project"}, {"formula": "TlCl", "space_group": "Pm-3m", "share_of_atoms": 0.5, "formation_energy_eV_per_atom": -1.214, "structure_is_from": "the Materials Project"}], "energy_above_that_mixture_meV_per_atom": 47}, "notes_on_the_results": {"notes": ["Through its 6 Cl, Tl shares edges with 6 Tl. That count leaves out Cs.", "The relaxed crystal is itself among the listed phases, one from Alexandria.", "No moments survive from a start with parallel spins.", "The band gap is indirect, from a point near k = (0.26, 0.26, 1.5) to the zone-boundary point k = (0, 0, 1.5). The least direct gap lies at the zone-boundary point k = (0, 0, 1.5). Here k is in the reciprocal axes of the conventional cell."], "on_the_method": {"known_error": "On compounds with a large volume per atom in our tests, it missed measured formation enthalpies by 0.06 eV per atom and volumes by 1.7% on average. Its competing phases and elements may have used any of our builds. Put on one zero, their energies agreed within 0.13 meV per atom in nine of ten, but about one magnetic run in fifty ended in another state."}}, "run_times": {"relaxation_and_ground_state": ["The learned potential PET-MAD, first guess at the structure, which DFT may not use (4 atoms): 10 s on 4 vCPUs (AMD EPYC).", "Our DFT code, r²SCAN+rVV10 single point, 2 runs (4 atoms): 3 s (49 k-points) and 4 s (64 k-points, spin-polarised) on 4 vCPUs (AMD EPYC).", "Our DFT code, r²SCAN+rVV10 relaxation, 2 runs (4 atoms): 6 s (64 k-points, 7 steps) and 6 s (256 k-points, 2 steps) on 4 vCPUs (AMD EPYC).", "Our DFT code, r²SCAN+rVV10 single point with band energies, 2 runs (4 atoms, 64 k-points): 4 s (bands at 20 k-points) and 5 s (bands at 49 k-points) on 4 vCPUs.", "Our DFT code, r²SCAN+rVV10+SOC single point with band energies (4 atoms, 49 k-points, bands at 9 k-points): 5 s on 4 vCPUs (AMD EPYC).", "Our DFT code, r²SCAN+rVV10+SOC single point with band energies (4 atoms, 49 k-points, with a search for the band edges over many further k-points): 6 s on 16 vCPUs (Intel Xeon).", "Together these used 4.5 vCPU-minutes."]}}